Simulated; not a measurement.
{"formula": "CaAlF5", "space_group": "P2_1/c", "property": "lattice thermal conductivity", "of": {"temperature_K": 300}, "method": {"name": "the phonons' Boltzmann equation with three-phonon, four-phonon and isotope scattering, and wave-like tunnelling between branches, on forces from r²SCAN", "program": "The DFT code, phono3py 4.13 and FourPhonon 1.3, with our own scripts for the force constants", "known_error": "In our test of r²SCAN near 300 K on 44 crystals that are bonded in three dimensions, it lay typically 13% above single crystals' measured values and 50% above polycrystals', and one in ten was off by a factor of 2."}, "notes": ["The crystal is taken as perfectly ordered, and any mixing of its elements on one kind of site, as in a solid solution, would usually lower the conductivity, and greatly if their masses differ widely.", "The conductivity is a mean over directions, for the perfect lattice as it is at 0 K, whether or not that survives to this temperature.", "The force constants were fitted to the forces in 70 randomly displaced supercells, with Born charges found by perturbation theory with r²SCAN.", "The strongest bonds set the cubic forces' share, which says little of a loosely held atom.", "The carriers' medians are weighted by the heat that each mode carries, and that of the free path needn't be the product of the other two. These medians follow whichever modes still carry the heat, so more scattering can raise them.", "Branches are counted from the lowest at each wavevector.", "The phonons' mesh has 225 wavevectors, and a listed mode's share of the heat is that of all its equivalent wavevectors together. The modes nearest Γ also stand for the longer waves that the mesh misses, so their shares, and those of the lowest frequencies, depend on the mesh. The four-phonon rates are sampled at random, so the lifetime and share of a mode that is scattered mostly that way can be far off.", "Tunnelling between branches is in the conductivity, and is left out of the shares of the heat and of the medians.", "The grains' walls are taken to scatter every phonon. The values by axis within one grain have the bulk crystal's tunnelling.", "An element's sites are numbered in the order in which the structure lists them.", "Wavevectors q are in the reciprocal axes of the conventional cell.", "The remaining notes are on the crystal's structure and ground state.", "The gap of a halide in r²SCAN is typically 25 to 35% too narrow, by our tests."], "values": {"conductivity_W_per_m_K": 2.7, "conductivity_by_axis_W_per_m_K": {"a": 2.2, "b": 2.4, "c": 3.6}, "principal_conductivities_W_per_m_K": [2.0, 2.4, 3.6], "isotopically_pure_conductivity_W_per_m_K": 2.7, "conductivity_in_100_nm_grains_W_per_m_K": 2.3, "conductivity_by_axis_within_one_100_nm_grain_W_per_m_K": {"a": 1.9, "b": 2.0, "c": 3.3}, "frequency_below_which_heat_is_carried_in_100_nm_grains_cm-1": {"50%": 102, "90%": 458}, "percent_of_heat_by_the_lowest_three_branches_in_100_nm_grains": 37, "lattice_thermal_diffusivity_mm2_per_s": 1.0, "isochoric_heat_capacity_MJ_per_m3_K": 2.57, "heat_carriers": {"median_free_path_nm": 4.5, "median_speed_km_per_s": 2.5, "median_lifetime_ps": 2.0, "percent_of_heat_capacity_that_carries_half_the_heat": 1.9}, "frequency_below_which_heat_is_carried_cm-1": {"50%": 80, "90%": 422}, "percent_of_heat_by_frequency_cm-1": {"0 to 100": 57, "100 to 200": 17, "200 to 300": 9, "300 to 400": 6, "400 to 500": 5, "500 to 600": 3, "over 600": 3}, "percent_of_heat_by_branch": {"1": 25, "2": 14, "3": 7, "4": 3, "5": 2, "6": 2, "7 to 84": 47}, "modes_that_carry_the_most_heat": [{"branch": 2, "at": "q = (1/9, 1/5, 0)", "equivalent_wavevectors": 4, "frequency_cm-1": 32, "speed_km_per_s": 3.5, "lifetime_ps": 21, "percent_of_heat": 3.8}, {"branch": 3, "at": "q = (0, 1/5, 0)", "equivalent_wavevectors": 2, "frequency_cm-1": 41, "speed_km_per_s": 5.7, "lifetime_ps": 13, "percent_of_heat": 3.5}, {"branch": 1, "at": "q = (1/9, 1/5, 0)", "equivalent_wavevectors": 4, "frequency_cm-1": 24, "speed_km_per_s": 2.5, "lifetime_ps": 35, "percent_of_heat": 3.2}, {"branch": 1, "at": "q = (0, 1/5, 1/5)", "equivalent_wavevectors": 4, "frequency_cm-1": 37, "speed_km_per_s": 3.4, "lifetime_ps": 13, "percent_of_heat": 2.6}, {"branch": 1, "at": "q = (0, 0, 1/5)", "equivalent_wavevectors": 2, "frequency_cm-1": 29, "speed_km_per_s": 3.4, "lifetime_ps": 18, "percent_of_heat": 2.4}, {"branch": 1, "at": "q = (1/9, 1/5, −1/5)", "equivalent_wavevectors": 4, "frequency_cm-1": 35, "speed_km_per_s": 3.2, "lifetime_ps": 14, "percent_of_heat": 2.3}, {"branch": 1, "at": "q = (1/9, 0, −1/5)", "equivalent_wavevectors": 2, "frequency_cm-1": 29, "speed_km_per_s": 3.3, "lifetime_ps": 18, "percent_of_heat": 2.1}, {"branch": 1, "at": "q = (1/9, 0, 0)", "equivalent_wavevectors": 2, "frequency_cm-1": 17, "speed_km_per_s": 2.3, "lifetime_ps": 46, "percent_of_heat": 2.1}], "heat_capacity_weighted_anharmonic_linewidth_percent_of_frequency": 3.8, "cubic_forces_at_classical_thermal_displacements_percent_of_harmonic": 16, "four_phonon_percent_of_heat_carrying_phonons_scattering": 21, "tunnelling_percent_of_conductivity": 27}, "structure": {"cell": {"a": 5.334, "b": 9.83, "c": 7.305, "beta": 109.8}, "sites": [["Ca", "4e", 0.0297, 0.0199, 0.2552], ["Al", "4e", 0.3952, 0.247, 0.5996], ["F", "4e", 0.1182, 0.1265, 0.5562], ["F", "4e", 0.1518, 0.1184, 0.0089], ["F", "4e", 0.3418, 0.6383, 0.3616], ["F", "4e", 0.3634, 0.212, 0.341], ["F", "4e", 0.3879, 0.6092, 0.8159]], "relaxed_in": "r²SCAN", "starting_structure": "a calculated one from the Materials Project"}, "ground_state": {"method": "r²SCAN", "program": "dft", "energy_above_hull_meV_per_atom": 7, "magnetic_order": "none"}, "notes_on_the_results": {"notes": ["The direction of the lowest principal value lies 2° from the normal to b and c.", "The conductivity would be 30% higher without four-phonon scattering, and unchanged in the relaxation-time approximation.", "Our own correction for the longest sound waves, which phono3py's mesh samples poorly, gives 9% of the conductivity.", "Tunnelling isn't calculated again for the mean values without four-phonon scattering, with one isotope of each element and in grains, but is held at 0.72 W/(m K).", "By the fitted force constants, the lowest optical mode at Γ is 60 cm⁻¹, with 96% of its kinetic energy on F (32% on F5 and 31% on F3); and the lowest mode of the waves that double the cell, at q = (0, 1/2, 0), is 56 cm⁻¹, with 92% of its kinetic energy on F (32% on F5 and 30% on F3).", "A separate calculation of its harmonic spectrum, by frozen waves, found no imaginary mode at its own wavevectors."]}, "run_times": {"this_property": ["Drawing of randomly displaced supercells: 3 s on 4 vCPUs (Intel Xeon).", "r²SCAN single point, 74 runs: from 8 s (84 atoms, 3 k-points) to 38 s (140 atoms, 6 k-points) on 16 vCPUs (AMD EPYC), summing to 23 min.", "r²SCAN DFPT permittivity and Born charges with their ground state (28 atoms, 36 k-points, further k-points of its own for the field's response): 22 s on 16 vCPUs (AMD EPYC).", "phono3py and FourPhonon, phonon Boltzmann transport with three-phonon scattering and randomly sampled four-phonon processes, after a fit of force constants to given forces (28 atoms, 225 three-phonon q-points): 9.3 min on 16 vCPUs (AMD EPYC).", "Together these used 8.6 vCPU-hours."]}}